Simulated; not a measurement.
{"step": "the O vacancy + H₂ → 2 H on its cations", "site": "a vacancy of O", "place": "1.1 Å into the amorphous HfO₂ from interface 1, amorphous InGaZnO₄ under amorphous HfO₂", "stack": "amorphous HfO₂ on amorphous InGaZnO₄", "series": ["the reactions of one O vacancy (at O210, a vacancy of O) in a stack of amorphous HfO₂ on amorphous InGaZnO₄, by the reagent", "the step the O vacancy + H₂ → 2 H on its cations, at the O vacancy of amorphous HfO₂ in a stack of amorphous HfO₂ on amorphous InGaZnO₄, by its depth at interface 1, amorphous InGaZnO₄ under amorphous HfO₂", "the O vacancy + H₂ → 2 H on its cations, at the vacancy that O210 leaves in a stack of amorphous HfO₂ on amorphous InGa₃Zn₂O₈, and in stacks made from the same glass, by the channel's share of In among In and Ga"], "model": "The clean cell has 260 atoms and is 11.0 × 11.0 Å in the plane. It repeats 14 Å of amorphous InGaZnO₄ and 12 Å of amorphous HfO₂, with no vacuum. The periodic stack has 14 Å of amorphous InGaZnO₄ and 12 Å of amorphous HfO₂, with two abrupt interfaces and no hydrogen. Both glasses were melted and quenched together, with walls to keep their cations from mixing, on the learned potential NEP89, and then annealed on the learned potential PET-MAD, while a restraint kept the layers from polarising along the normal. This one was chosen from 8 that r²SCAN relaxed, by their energies, gaps, built-in fields and odd coordinations. r²SCAN aged it by keeping whichever of 280 local disturbances lowered it, and relaxed its atoms and its period at a fixed area. It is one model of many possible local structures.", "method": "Plane-wave PAW DFT in our DFT code, with waves that fade out about a cutoff of 510 eV and end at 561, the one k-point (¼, ¼, ¼) and 0.01 eV of Gaussian smearing. A model of springs sketched routes for this step, with its possible partners and the sides from which they meet. PET-MAD and another learned potential followed those, and proposed 3 routes. The meta-GGA r²SCAN took a single point at each one's top, and relaxed the ends of each, with all atoms free in a fixed lattice. It ran a climbing-image nudged elastic band of five inner images on 3 of them, and the one with about the lowest top is given, with a preference for the named bonds and for low ends. That path dipped under an end, so it was run again from the dip. The values in the screened hybrid HSE06, the double range-separated hybrid HISS, r²SCAN+rVV10 and the GGA RPBE are single points on r²SCAN's structures. The periodic images of each stage's fitted dipole are removed by this study's own model of layered dielectrics. Every functional's start, top and end were solved with a search for lower electronic states. This is one step at one site of one model, and another mechanism can be lower. The energies have no vibrations, tunnelling or temperature.", "known_errors": "Against 10 measured activation energies of H₂'s reaction with dangling bonds and of the H's loss, with zero-point terms, HSE06 was 0.35 eV off on average (16% of their size). That missed our marks, but beat predicting no change between like cases. The others' mean misses were: HISS 0.36 eV (17%), r²SCAN 0.39 eV (18%). At the Si and Ge of a channel, its barriers counted from H₂ in the gas were on average 0.33 eV too low (21%), and its energies to free an H atom 0.48 eV too high (18%). Some of the measured barriers count from H₂ dissolved in the oxide, which could move that first error by 0.1 eV (6%) either way. Those are all in Si, SiGe, SiC or SiO₂, and no other material's, passivant's or step's energy was checked. In 162 cases drawn at random, a wider search from another seed found a top over 0.1 eV lower in r²SCAN for 11, by up to 1.05 eV (65% of its barrier). In 124 cases, VASP's r²SCAN barrier on the same structures differed by 0.01 eV on average (0.9%). A site alone was relaxed once from the clean stack's structure, with no search for lower forms. ", "notes": ["In r²SCAN O201 has left its own site at the start, and lies 0.2 Å from the vacancy's. So the vacancy has moved, and the energies that use the start include that move.", "In r²SCAN an atom over 5 Å away moves by over 0.4 Å between the ends, so the energies may include a change in the stack itself.", "The hybrids' values are single points on r²SCAN's path.", "In HSE06, r²SCAN, r²SCAN+rVV10 and RPBE the start has two electrons in the stack's own bands, or on atoms further from the site. Its energy then may depend on this thin cell, so no barrier or reaction energy uses it.", "In HSE06, HISS, r²SCAN, r²SCAN+rVV10 and RPBE the top has an electron in the stack's own bands, or on atoms further from the site. Its energy then may depend on this thin cell, so no barrier or reaction energy uses it.", "In HISS the start has an electron in the stack's own bands, or on atoms further from the site. Its energy then may depend on this thin cell, so no barrier or reaction energy uses it."], "conventions": "The reaction energy is the end's less the start's. Each is this route's own local minimum, with the reactants or the products side by side, and their lowest form can lie well under it. Atoms keep their numbers in the clean stack, but for added ones and the site's own H, which follow those, and z runs across the layers. Each near atom is given in one periodic image, so a bond may cross the cell's edge. An IAO charge is an atom's charge in our DFT code's intrinsic atomic orbitals.", "bonds_in_r²SCAN": {"broken": ["Ga2–O91", "Zn51–O95", "Zn53–O67", "Zn57–O117", "O92–Hf163", "O128–Hf172", "O136–Hf146", "O137–Hf170", "Hf161–O201", "Hf170–O232", "Hf172–O242", "Hf174–O221", "H261–H262"], "formed": ["In23–O91", "Zn51–H261", "Zn53–O99", "O67–Hf145", "O92–Hf180", "O137–Hf174", "Hf153–O184", "Hf161–H261", "Hf163–O232", "Hf166–O194", "Hf167–O201", "Hf173–H262", "Hf174–H262"]}, "eV over the neutral site alone and H₂ in the gas": {"end": {"HSE06": -1.7, "HISS": -2.08, "r²SCAN": -1.64, "r²SCAN+rVV10": -1.69, "RPBE": -0.72}}, "paths": {"r²SCAN": {"note": "These energies are of the electronic state that the band followed. With the atoms unmoved, the search for lower states lowered the top by 0.17 eV. Only the start, top and end were searched.", "distance_along_it_angstrom": [0.0, 1.54, 3.53, 5.23, 6.83, 8.46, 10.1], "uncorrected_energy_eV": [0.0, 0.13, 0.36, 0.69, 1.65, 2.72, 1.21], "lengths_angstrom": {"Ga2–O91": [2.04, 2.05, 2.14, 2.3, 2.39, 2.34, 2.41], "In23–O91": [2.86, 2.86, 2.68, 2.53, 2.51, 2.44, 2.4], "Zn51–O95": [2.13, 2.09, 2.08, 2.09, 2.1, 2.11, 2.91], "Zn51–H261": [3.2, 3.28, 3.28, 3.02, 2.91, 2.96, 1.72], "Zn53–O67": [2.15, 2.16, 2.46, 2.53, 2.51, 2.47, 2.47], "Zn53–O99": [2.56, 2.56, 2.27, 2.22, 2.22, 2.22, 2.21], "Zn57–O117": [2.2, 2.18, 2.16, 2.17, 2.45, 2.47, 2.65], "O67–Hf145": [3.08, 3.06, 2.47, 2.38, 2.37, 2.42, 2.43], "O92–Hf163": [2.64, 2.69, 3.14, 3.25, 3.38, 3.45, 3.46], "O92–Hf180": [3.36, 3.36, 2.86, 2.6, 2.38, 2.33, 2.32], "O128–Hf172": [2.67, 2.5, 2.9, 3.16, 3.24, 3.17, 3.2], "O136–Hf146": [2.42, 2.59, 3.07, 3.22, 3.19, 3.21, 3.21], "O137–Hf170": [2.18, 3.32, 3.19, 3.23, 3.35, 3.26, 3.31], "O137–Hf174": [3.46, 2.18, 2.19, 2.19, 2.12, 2.12, 2.16], "Hf153–O184": [3.26, 3.2, 2.45, 2.35, 2.3, 2.26, 2.25], "Hf161–O201": [2.33, 2.27, 2.26, 2.65, 3.48, 4.1, 4.24], "Hf161–H261": [2.43, 2.37, 2.34, 2.33, 2.42, 2.11, 2.04], "Hf163–O232": [3.3, 3.31, 2.97, 2.88, 2.81, 2.72, 2.69], "Hf166–O194": [3.02, 3.01, 2.84, 2.75, 2.68, 2.65, 2.63], "Hf167–O201": [4.05, 4.15, 4.09, 3.85, 3.33, 2.26, 2.19], "Hf170–O232": [2.57, 2.26, 2.89, 3.19, 3.16, 3.19, 3.27], "Hf172–O242": [2.24, 2.55, 3.07, 3.42, 3.49, 3.45, 3.52], "Hf173–H261": [3.75, 3.81, 3.85, 3.83, 3.78, 3.47, 3.84], "Hf173–H262": [3.22, 3.38, 3.28, 3.14, 3.15, 2.77, 1.99], "Hf174–O221": [2.04, 2.07, 2.07, 2.1, 3.24, 3.81, 3.89], "Hf174–H262": [4.39, 4.43, 4.32, 3.4, 2.88, 2.69, 2.07], "H261–H262": [0.76, 0.76, 0.77, 0.77, 0.77, 0.91, 2.16]}}}, "hydrogen's_vibrations_in_r²SCAN": {"moving_atoms_with_all_others_held": ["H261", "H262"], "harmonic_modes_per_cm": {"start": [354, 500, 562, 622, 964, 4092], "top": [197, 440, 751, 970, 1368, 2000], "end": [623, 823, 1162, 1222, 1310, 1389]}, "note": "The top's unstable mode needs atoms that are held here, so it isn't among these, and the top's zero-point term keeps a mode too many.", "zero_point_energy_to_add_eV": {"barrier": {"H": -0.085, "D": -0.06}, "reverse_barrier": {"H": -0.05, "D": -0.035}, "reaction_energy": {"H": -0.035, "D": -0.025}}}, "electrons_in_HSE06": {"gap of amorphous InGaZnO₄, eV": 2.62, "start": {"iao_charges": {"H261": 0.08, "H262": -0.02, "Hf174": 1.56, "Hf173": 1.54, "Hf161": 1.57}}, "top": {"iao_charges": {"H261": -0.02, "H262": -0.06, "Hf174": 1.44, "Hf173": 1.45, "Hf161": 1.41}, "hirshfeld_spins": {"Hf173": -0.18, "Hf161": -0.18, "Hf174": -0.16, "H261": -0.12}}, "end": {"iao_charges": {"H261": -0.43, "H262": -0.29, "Hf174": 1.47, "Hf173": 1.46, "Hf161": 1.46}, "localised orbitals over the valence edge of amorphous InGaZnO₄": [{"eV": 0.7, "spin": "both", "filling": 1.0, "largest_shares": {"O104": 0.23, "H261": 0.22, "O114": 0.09, "H262": 0.06}}]}}, "ends_in_r²SCAN": {"start": [{"atom": "H261", "bonds_angstrom": {"H262": 0.759}}, {"atom": "H262", "bonds_angstrom": {"H261": 0.759, "Hf161": 2.208}, "bond_angles_degrees": [97.9]}, {"atom": "Hf174", "bonds_angstrom": {"O201": 1.969, "O117": 1.995, "O130": 1.999, "O221": 2.04, "O257": 2.275}}, {"atom": "Hf173", "bonds_angstrom": {"O136": 1.98, "O139": 2.04, "O201": 2.052, "O89": 2.186, "O243": 2.281, "O229": 2.367}}, {"atom": "Hf161", "bonds_angstrom": {"O229": 2.042, "O137": 2.044, "O72": 2.056, "O114": 2.147, "H262": 2.208, "O213": 2.255, "O201": 2.325}}], "end": [{"atom": "H261", "bonds_angstrom": {"Zn51": 1.721, "Hf161": 2.039}, "bond_angles_degrees": [105.5]}, {"atom": "H262", "bonds_angstrom": {"Hf173": 1.985, "Hf174": 2.07, "Hf161": 2.438}, "bond_angles_degrees": [101.9, 103.4, 109.7]}, {"atom": "Hf174", "bonds_angstrom": {"O201": 1.949, "O117": 1.96, "H262": 2.07, "O130": 2.093, "O137": 2.156, "O257": 2.269}}, {"atom": "Hf173", "bonds_angstrom": {"H262": 1.985, "O136": 2.018, "O139": 2.045, "O243": 2.179, "O229": 2.195, "O201": 2.289, "O89": 2.378}}, {"atom": "Hf161", "bonds_angstrom": {"O137": 2.015, "O72": 2.031, "H261": 2.039, "O229": 2.053, "O114": 2.18, "O213": 2.377, "H262": 2.438}}]}, "near_atoms_in_r²SCAN_angstrom": {"start": {"H262": [0.47, -1.65, -0.26], "H261": [0.53, -1.29, -0.93], "Hf161": [2.33, -0.89, 0.66], "O229": [1.06, -1.99, 1.82], "Hf174": [0.41, 2.4, 1.45], "Hf173": [-0.69, -0.57, 2.54], "O137": [3.31, 0.54, 1.74], "O63": [-2.44, -0.8, -0.61], "O257": [0.95, 2.6, -0.75], "O114": [2.69, 0.26, -1.12], "O104": [-0.2, -1.21, -2.75], "Zn55": [-2.0, -2.58, 0.07], "In28": [-1.87, -0.05, -2.48], "Zn51": [1.48, 1.45, -2.29], "O201": [0.51, 0.44, 1.22], "O89": [-2.27, 0.78, 1.86], "O136": [-1.52, -2.29, 2.01], "O76": [-1.1, -3.49, -1.33], "Ga11": [-0.76, 3.3, -1.13], "O213": [3.05, -2.37, -0.88], "O130": [-1.04, 3.57, 0.72], "O72": [3.9, -1.92, 1.48], "O139": [0.63, -0.4, 4.08], "Ga19": [-0.37, -3.03, -3.01], "O209": [1.89, 0.14, -3.73], "In33": [2.95, -1.32, -2.7], "O117": [2.07, 3.48, 1.7], "Hf146": [0.36, -3.71, 2.58], "Zn57": [2.53, 3.89, -0.41], "O243": [-1.78, 0.43, 4.28], "O91": [-3.96, 2.11, -0.44], "O95": [0.82, 2.62, -3.95], "In23": [4.59, 1.29, -1.65], "Ga2": [-3.52, 2.54, -2.39], "Zn60": [5.02, -2.12, -0.12], "Hf167": [0.08, 1.3, 5.15], "Hf172": [-3.5, 1.56, 3.42], "Hf170": [4.94, -0.59, 2.64], "O128": [-3.61, 3.72, 1.84], "O221": [0.25, 2.61, 3.47], "Hf180": [0.94, -1.83, 5.7], "O242": [-5.04, 1.06, 1.88], "O92": [1.85, 1.39, 6.03], "O232": [-4.24, -0.01, 4.35], "Hf163": [4.33, 1.98, 5.35], "O194": [4.44, 0.34, 6.77], "Hf166": [2.25, 2.07, 7.91], "Hf153": [3.94, 5.2, 6.6], "O184": [3.15, 3.49, 9.25], "Hf145": [4.44, 2.4, 10.36], "O99": [0.21, 1.17, 11.67], "O67": [2.89, 4.84, 11.43], "Zn53": [1.69, 3.2, 12.14]}, "top, those over 0.1 Å from the start": {"H262": [0.0, 0.0, 0.0], "H261": [0.19, -0.51, -0.72], "Hf161": [1.93, -0.75, 0.44], "O229": [0.63, -1.79, 1.67], "Hf174": [0.53, 2.31, 1.29], "Hf173": [-0.82, -0.49, 2.6], "O137": [2.21, 1.02, 1.43], "O63": [-2.72, -0.68, -0.61], "O257": [0.85, 2.66, -0.87], "O114": [2.68, 0.39, -1.23], "O104": [-0.36, -1.08, -2.78], "Zn55": [-2.04, -2.42, 0.13], "In28": [-2.03, 0.09, -2.43], "Zn51": [1.49, 1.56, -2.39], "O201": [-0.36, 1.62, 2.88], "O89": [-2.82, 0.73, 1.99], "O136": [-2.06, -2.01, 2.06], "O76": [-1.09, -3.32, -1.25], "Ga11": [-0.88, 3.45, -1.1], "O213": [2.85, -2.3, -1.05], "O130": [-0.95, 3.72, 0.73], "O72": [3.43, -1.72, 1.35], "O139": [0.59, -0.5, 4.06], "Ga19": [-0.4, -2.92, -2.95], "In33": [3.01, -1.13, -2.73], "O117": [1.85, 3.62, 1.92], "Hf146": [0.58, -3.7, 2.73], "Zn57": [2.41, 4.03, -0.45], "O243": [-1.83, 0.25, 4.41], "O91": [-4.36, 2.07, -0.35], "O95": [0.79, 2.7, -4.03], "In23": [4.61, 1.47, -1.57], "Ga2": [-3.62, 2.69, -2.48], "Zn60": [4.79, -2.04, -0.16], "Hf172": [-3.35, 1.51, 3.75], "Hf170": [4.61, -0.83, 2.62], "O128": [-3.64, 3.94, 1.73], "O221": [0.66, 3.17, 5.0], "Hf180": [1.07, -1.64, 5.78], "O242": [-5.94, 0.82, 1.57], "O92": [1.62, 0.59, 6.16], "O232": [-4.3, 0.15, 4.82], "Hf163": [4.66, 1.91, 5.18], "Hf166": [2.34, 1.68, 7.69], "Hf153": [4.0, 4.77, 6.84], "O184": [3.64, 3.67, 8.78], "Hf145": [4.41, 2.54, 10.33], "O99": [0.3, 1.2, 11.72], "O67": [3.21, 4.47, 11.18], "Zn53": [1.56, 2.95, 12.22]}, "end, those over 0.1 Å from the start": {"H262": [-0.23, 0.41, 0.92], "H261": [0.48, -0.26, -1.0], "Hf161": [1.86, -0.73, 0.42], "O229": [0.63, -1.8, 1.66], "Hf174": [0.43, 2.33, 1.35], "Hf173": [-0.85, -0.47, 2.59], "O137": [2.13, 1.01, 1.39], "O63": [-2.7, -0.68, -0.6], "O257": [0.82, 2.61, -0.87], "O114": [2.92, 0.32, -1.16], "O104": [-0.55, -1.17, -2.98], "Zn55": [-2.0, -2.4, 0.14], "In28": [-2.06, 0.09, -2.43], "Zn51": [1.19, 1.0, -1.94], "O201": [-0.41, 1.74, 3.01], "O89": [-2.81, 0.75, 2.02], "O136": [-2.05, -2.0, 2.07], "O76": [-1.03, -3.32, -1.23], "Ga11": [-0.88, 3.44, -1.13], "O213": [2.76, -2.35, -1.08], "O130": [-0.98, 3.73, 0.7], "O72": [3.42, -1.7, 1.3], "O209": [1.76, 0.16, -3.64], "In33": [3.07, -1.16, -2.73], "O117": [1.8, 3.59, 1.96], "Hf146": [0.58, -3.71, 2.74], "Zn57": [2.39, 3.92, -0.6], "O243": [-1.82, 0.22, 4.41], "O91": [-4.38, 2.06, -0.33], "O95": [0.75, 2.74, -4.22], "In23": [4.7, 1.45, -1.64], "Ga2": [-3.62, 2.73, -2.52], "Zn60": [4.74, -2.01, -0.17], "Hf172": [-3.32, 1.53, 3.78], "Hf170": [4.59, -0.84, 2.6], "O128": [-3.65, 3.95, 1.73], "O221": [0.68, 3.2, 5.13], "Hf180": [1.07, -1.62, 5.76], "O242": [-5.98, 0.83, 1.58], "O92": [1.63, 0.6, 6.16], "O232": [-4.29, 0.18, 4.87], "Hf163": [4.67, 1.91, 5.17], "Hf166": [2.36, 1.68, 7.68], "Hf153": [4.01, 4.77, 6.85], "O184": [3.66, 3.68, 8.79], "Hf145": [4.43, 2.55, 10.33], "O99": [0.31, 1.21, 11.73], "O67": [3.22, 4.48, 11.18], "Zn53": [1.58, 2.96, 12.22]}}, "other_routes_in_r²SCAN": ["Its top lies 0.37 eV over the given one's.", "Its top lies 0.61 eV over the given one's."], "run_times": ["r²SCAN relaxation in our DFT code (260 atoms): 120 s on 16 vCPUs (AMD EPYC).", "r²SCAN single point with a search for lower states in our DFT code, 6 runs (259 to 261 atoms): 162 to 1,213 s each on 32 vCPUs (AMD EPYC, Intel Xeon).", "sketches of the reaction's routes from a model of springs: 6 s on 2 vCPUs (AMD EPYC).", "searches for saddles and their ends with a learned potential, and not DFT (261 atoms): 66 s on one shared H100.", "r²SCAN single point in our DFT code, 3 runs (261 atoms): 62 to 115 s each on 16 vCPUs (AMD EPYC).", "r²SCAN relaxation of a reaction's end in our DFT code, 9 runs (259 to 261 atoms): 192 to 458 s each on 16 vCPUs (AMD EPYC, Intel Xeon).", "search of the reaction's routes with the learned potential PET-MAD (261 atoms): 2,027 s on 16 vCPUs (AMD EPYC).", "r²SCAN elastic band in our DFT code, 4 runs (261 atoms): 1,390 to 3,485 s each on 32 vCPUs (AMD EPYC).", "HSE06 single point with a search for lower states in our DFT code, 6 runs (259 to 261 atoms): 64 to 137 s each on one H200.", "HISS single point with a search for lower states in our DFT code, 6 runs (259 to 261 atoms): 90 to 166 s each on one H200.", "RPBE single point with a search for lower states in our DFT code, 6 runs (259 to 261 atoms): 96 to 682 s each on 32 vCPUs (AMD EPYC, Intel Xeon).", "r²SCAN+rVV10 single point with a search for lower states in our DFT code, 6 runs (259 to 261 atoms): 98 to 995 s each on 32 vCPUs (AMD EPYC).", "r²SCAN displacements of hydrogen in our DFT code, 3 runs (261 atoms): 746 to 1,445 s each on 16 vCPUs (AMD EPYC, Intel Xeon)."]}